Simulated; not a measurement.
{"formula": "Mg3TiAu12", "space_group": "P4/mmm", "property": "Bader charges", "method": {"name": "r²SCAN, with Bader's analysis of the density", "program": "our DFT code", "known_error": "In our tests on over 100 crystals, our DFT code's and VASP's mean charges of an element differed by 0.01 e in the median, and by about 0.3 e at most, in perchlorates, where our DFT code's match a calculation with all the electrons."}, "notes": ["Sites are numbered by element in the order of the structure's list, and are given only where an element's atoms differ by 0.05 e or more.", "A Bader charge is not an oxidation state: in a salt it's usually smaller, and in an alloy it also counts how the atoms share the space.", "Our own script averages the atoms' charges, and gives any maximum of the density on a bond between two like atoms of a non-metal or metalloid to those atoms.", "Electrons between the atoms, as in an electride, count as an atom's unless the density has a maximum there.", "The values leave out spin–orbit coupling.", "The remaining notes are on the crystal's structure and ground state.", "r²SCAN can give a metal moments that are too large, or that the real one lacks, and can choose the wrong order."], "structure": {"cell": {"a": 4.118, "c": 16.371}, "sites": [["Mg", "1a", 0, 0, 0], ["Mg", "2g", 0, 0, 0.2496], ["Ti", "1b", 0, 0, 0.5], ["Au", "1c", 0.5, 0.5, 0], ["Au", "1d", 0.5, 0.5, 0.5], ["Au", "2h", 0.5, 0.5, 0.251], ["Au", "4i", 0, 0.5, 0.125], ["Au", "4i", 0, 0.5, 0.3766]], "relaxed_in": "r²SCAN", "starting_structure": "a calculated one from the Alexandria database"}, "values": {"mean_charges_e": {"Mg": 1.65, "Ti": 1.54, "Au": -0.54}, "charges_of_unlike_sites_e": {"Au1": -0.54, "Au2": -0.48, "Au3": -0.56, "Au4": -0.55, "Au5": -0.53}, "mean_basin_volumes_Å3": {"Mg": 5.7, "Ti": 10.3, "Au": 20.9}}, "ground_state": {"method": "r²SCAN", "program": "our DFT code", "energy_above_hull_meV_per_atom": 70, "magnetic_order": "antiferromagnetic"}, "run_times": {"this_property": ["Our DFT code, r²SCAN single point with Bader charges (32 atoms, 384 k-points, spin-polarised): 7.1 min on 16 vCPUs (Intel Xeon)."]}}